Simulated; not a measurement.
{"formula": "EuMgCdTl", "space_group": "F-43m", "property": "Bader charges", "method": {"name": "r²SCAN, with Bader's analysis of the density", "program": "our DFT code", "known_error": "In our tests on over 100 crystals, our DFT code's and VASP's mean charges of an element differed by 0.01 e in the median, and by about 0.3 e at most, in perchlorates, where our DFT code's match a calculation with all the electrons."}, "notes": ["A Bader charge is not an oxidation state: in a salt it's usually smaller, and in an alloy it also counts how the atoms share the space.", "Our own script averages the atoms' charges, and gives any maximum of the density on a bond between two like atoms of a non-metal or metalloid to those atoms.", "Electrons between the atoms, as in an electride, count as an atom's unless the density has a maximum there.", "The values leave out spin–orbit coupling.", "The remaining notes are on the crystal's structure and ground state.", "r²SCAN puts Eu's filled 4f levels too high, which narrows the gap of a compound of divalent Eu or closes it, and its volume can be 5% too small.", "r²SCAN can choose the wrong magnetic order in a metal."], "values": {"mean_charges_e": {"Eu": 1.17, "Mg": 1.35, "Cd": -1.06, "Tl": -1.46}, "mean_basin_volumes_Å3": {"Eu": 21.0, "Mg": 9.5, "Cd": 33.5, "Tl": 38.7}}, "structure": {"cell": {"a": 7.434}, "sites": [["Eu", "4a", 0, 0, 0], ["Mg", "4b", 0.5, 0.5, 0.5], ["Cd", "4c", 0.25, 0.25, 0.25], ["Tl", "4d", 0.75, 0.75, 0.75]], "relaxed_in": "r²SCAN", "starting_structure": "a calculated one from the Alexandria database"}, "ground_state": {"method": "r²SCAN", "program": "our DFT code", "energy_above_hull_meV_per_atom": 0, "magnetic_order": "antiferromagnetic"}, "run_times": {"this_property": ["Our DFT code, r²SCAN single point with Bader charges (8 atoms, 500 k-points, spin-polarised): 11 s on 16 vCPUs (AMD EPYC)."]}}